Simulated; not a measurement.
{"formula": "ErAgPb", "space_group": "P-62m", "property": "plasma frequency and Fermi velocity", "method": {"name": "r²SCAN", "program": "Our DFT code and BoltzTraP2 26.3.1", "known_error": "In our tests on 28 metals, its plasma frequencies missed the measured ones by 13% in the median and were mostly too high, most of all in the magnets Fe and FeSn, at 1.7 and 2.6 times the measured."}, "notes": ["BoltzTraP2 interpolated the bands from 96 irreducible k-points. The sums over the Fermi surface are at 300 K, without spin–orbit coupling. The plasma frequency is Drude's, unscreened. All electrons are taken to have one mean free path λ, which isn't calculated. Correlations that make electrons heavier are left out.", "The remaining notes are on the crystal's structure and ground state.", "A real form can lie above another if it is made at high pressure or temperature. DFT can also misrank two forms, as r²SCAN puts rutile above anatase, and hcp Co above bcc.", "Er is calculated as trivalent, with its 4f electrons held in the core, so their moment and levels are left out. Its PAW file is pslibrary's, regenerated with an added f projector that was set by agreement with VASP.", "The ground state's values with spin–orbit coupling are our DFT code's without it, plus the changes that VASP finds in r²SCAN, since our DFT code can't add it with our PAW files that hold 4f electrons in the core."], "caution": "Some of these results are doubtful; see the notes after them.", "values": {"plasma_frequency_eV": 1.45, "rms_fermi_velocity_1e5_m_per_s": 3.96, "resistivity_times_mean_free_path_1e-16_ohm_m2": 96.2, "lowest_plasma_frequency_eV": 1.2, "highest_plasma_frequency_eV": 1.85, "resistivity_times_mean_free_path_along_best_axis_1e-16_ohm_m2": 62.6, "resistivity_times_mean_free_path_along_worst_axis_1e-16_ohm_m2": 132}, "structure": {"cell": {"a": 7.456, "c": 4.486}, "sites": [["Er", "3f", 0.4267, 0, 0], ["Ag", "3g", 0.7527, 0, 0.5], ["Pb", "1a", 0, 0, 0], ["Pb", "2d", "1/3", "2/3", 0.5]], "relaxed_in": "r²SCAN", "starting_structure": "a calculated one from the Materials Project"}, "ground_state": {"method": "r²SCAN", "program": "our DFT code", "energy_above_hull_meV_per_atom": 23, "magnetic_order_without_4f_moments": "none"}, "notes_on_the_results": {"notes": ["The plasma frequency is 1.20 eV in the ab plane and 1.85 along c, with a root mean square of 1.45. On their own k-mesh, these sums have 0.12 states per eV and atom at the Fermi level.", "The resistivity times λ is 132 × 10⁻¹⁶ Ω m² in the ab plane and 62.6 along c, with a harmonic mean of 96.2.", "In this method it has few carriers, whose number rests on a slight overlap of the bands, so these figures are only rough.", "The remaining notes are on the crystal's structure and ground state.", "The crystal lies 23 meV per atom above another structure of this formula, one built by analogy with a form of HoAgPb, in space group P6_3mc."]}, "run_times": {"this_property": ["Our DFT code, r²SCAN single point with band energies, 2 runs (9 atoms, 243 k-points): 22 s (bands at 48 k-points) and 41 s (bands at 96 k-points) on 4 vCPUs (AMD EPYC).", "Our DFT code, r²SCAN single point with band energies (9 atoms, 243 k-points, bands at 320 k-points): 23 s on 16 vCPUs (AMD EPYC).", "BoltzTraP2, band interpolation and Boltzmann transport, 2 runs (9 atoms): 2 s (6 bands, 96 irreducible k-points) and 3 s (5 bands, 48 irreducible k-points) on 4 vCPUs (AMD EPYC).", "Together these used 11 vCPU-minutes."]}}